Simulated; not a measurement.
{"formula": "Co2TaTe2", "space_group": "Pnma", "property": "magnetic moments under pressure", "method": {"name": "r²SCAN+rVV10, from cells of slightly less and more volume with the shape and atoms relaxed, at 0 K", "program": "dft", "known_error": "In our tests of r²SCAN on three strongly magnetic metals, the net moment's fall with pressure was within 12% of the measured one in two of them, but three times too small in YFe₂, and in 29 crystals whose d ln m/d ln V was 1 or more, another meta-GGA found no magnetic order in half, and typically differed by a factor of two in the rest."}, "notes": ["Its molecules, chains or layers are only weakly bound to one another, so the modulus, and any slope per GPa, is rough.", "The values leave out spin–orbit coupling.", "The remaining notes are on the crystal's structure and ground state.", "r²SCAN+rVV10 can give a metal moments that are too large, or that the real one lacks, and can choose the wrong order.", "r²SCAN puts the magnetic metals Cr, Fe and Co too low in energy beside many of their compounds, so this crystal's energy above the hull may be too high."], "values": {"log_moment_slope_with_log_volume": 0.71, "hydrostatic_bulk_modulus_GPa": 40.5}, "structure": {"cell": {"a": 18.21, "b": 6.601, "c": 6.58}, "sites": [["Co", "8d", 0.1844, 0.0345, 0.0409], ["Co", "8d", 0.1845, 0.0355, 0.6552], ["Ta", "4c", 0.2342, 0.25, 0.3477], ["Ta", "4c", 0.2775, 0.25, 0.8484], ["Te", "4c", 0.0893, 0.25, 0.8491], ["Te", "4c", 0.3887, 0.25, 0.346], ["Te", "8d", 0.0978, 0.006, 0.3482]], "relaxed_in": "r²SCAN+rVV10", "starting_structure": "a calculated one from the Materials Project"}, "ground_state": {"method": "r²SCAN+rVV10", "program": "dft", "energy_above_hull_meV_per_atom": 52, "magnetic_order": "antiferromagnetic"}, "notes_on_the_results": {"notes": ["With 2% less and more volume (steps of 0.02 in ln V), and the shape and atoms relaxed, in the same magnetic order, the pressure changes by +0.93 and −0.69 GPa, which is a bulk modulus of 40.5 GPa. Each 1% of volume changes a by 0.75%, b by 0.13% and c by 0.12%.", "The integral of the spin density's size, which is 0.56 μB per atom, changes by −1.53% when squeezed and by +1.30% when stretched, so d ln m/d ln V is 0.71."]}, "run_times": {"this_property": ["r²SCAN+rVV10 relaxation in a fixed cell, 6 runs (40 atoms, 120 k-points, spin-polarised): from 3.7 min (2 steps) to 7.4 min (4 steps) on 16 vCPUs (Intel Xeon), summing to 32 min."]}}